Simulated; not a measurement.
{"formula": "ZrTe3O8", "space_group": "Ia-3", "property": "band gap under pressure", "method": {"name": "r²SCAN, from cells of slightly less and more volume with the shape and atoms relaxed, at 0 K", "program": "dft", "known_error": "In our tests of r²SCAN on nine mostly stiff crystals without moments, the gap's dE/d ln V was on average 1.0 eV from the measured one and its dE/dP 7 meV per GPa, though a soft crystal's error per GPa can be many times that."}, "notes": ["The slopes leave out spin–orbit coupling, which can change them.", "The remaining notes are on the crystal's structure and ground state.", "The gap in r²SCAN is typically 20 to 30% too narrow, by our tests.", "With spin–orbit coupling a gap in r²SCAN is usually too narrow, so it needn't be nearer the real one than the gap without."], "caution": "Some of these results are doubtful; see the notes after them.", "structure": {"cell": {"a": 11.391}, "sites": [["Zr", "8a", 0, 0, 0], ["Te", "24d", 0.203, 0, 0.25], ["O", "16c", 0.1667, 0.1667, 0.1667], ["O", "48e", 0.0637, 0.1394, 0.5996]], "relaxed_in": "r²SCAN", "starting_structure": "a measured one from the Crystallography Open Database"}, "values": {"gap_slope_with_pressure_meV_per_GPa": -11.5, "gap_slope_with_log_volume_eV": 0.36, "least_direct_gap_slope_with_log_volume_eV": 0.36, "hydrostatic_bulk_modulus_GPa": 31.5}, "ground_state": {"method": "r²SCAN", "program": "dft", "energy_above_hull_meV_per_atom": 0, "band_gap_eV": 4.27, "band_gap_with_spin_orbit_eV": 4.11, "magnetic_order": "none"}, "notes_on_the_results": {"notes": ["With 2% less and more volume (steps of 0.02 in ln V), and the shape and atoms relaxed, the pressure changes by +0.66 and −0.60 GPa, which is a bulk modulus of 31.5 GPa.", "The r²SCAN gap changes by −9 meV when squeezed and by +6 meV when stretched, so dE/d ln V is 0.36 eV and dE/dP is −11.5 meV per GPa.", "The gap stays direct, so the least direct gap has nearly the same slope.", "A small strain leads to a lower energy, so the structure may be unstable, and these results are for it with its symmetry kept.", "A slope of under 1 eV in the volume is within the method's error, so even its sign is unsure.", "The remaining notes are on the crystal's structure and ground state.", "The ground state's band edges weren't searched for again with spin–orbit coupling, so its gap with that may be too wide."]}, "run_times": {"this_property": ["r²SCAN relaxation in a fixed cell, 3 runs (48 atoms, 4×4×4 k-mesh): from 18 s (1 step) to 37 s (5 steps) on 16 vCPUs (AMD EPYC), summing to 87 s.", "r²SCAN single point with band energies, 3 runs (48 atoms, 3×3×3 k-mesh, bands at 18 k-points): 15 to 18 s each on 16 vCPUs (AMD EPYC), summing to 49 s.", "Together these used 36 vCPU-minutes."]}}